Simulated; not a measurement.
{"formula": "Ti2Co5AlB2", "space_group": "P4/mbm", "property": "Bader charges", "method": {"name": "r²SCAN, with Bader's analysis of the density", "program": "our DFT code", "known_error": "In our tests on over 100 crystals, our DFT code's and VASP's mean charges of an element differed by 0.01 e in the median, and by about 0.3 e at most, in perchlorates, where our DFT code's match a calculation with all the electrons."}, "notes": ["Sites are numbered by element in the order of the structure's list, and are given only where an element's atoms differ by 0.05 e or more.", "A Bader charge is not an oxidation state: in a salt it's usually smaller, and in an alloy it also counts how the atoms share the space.", "Our own script averages the atoms' charges, and gives any maximum of the density on a bond between two like atoms of a non-metal or metalloid to those atoms.", "Electrons between the atoms, as in an electride, count as an atom's unless the density has a maximum there.", "The remaining notes are on the crystal's structure and ground state.", "r²SCAN puts the magnetic metals Cr, Fe and Co too low in energy beside many of their compounds, so one that has been made can seem unstable, most of all where that element is among its competing phases.", "r²SCAN can give a metal moments that are too large, or that the real one lacks, and can choose the wrong order."], "values": {"mean_charges_e": {"Ti": 1.51, "Co": -0.77, "Al": 1.89, "B": -0.53}, "charges_of_unlike_sites_e": {"Co1": -0.38, "Co2": -0.87}, "mean_basin_volumes_Å3": {"Ti": 9.0, "Co": 13.0, "Al": 5.6, "B": 7.8}}, "structure": {"cell": {"a": 8.481, "c": 2.898}, "sites": [["Ti", "4g", 0.1758, 0.6758, 0], ["Co", "2c", 0, 0.5, 0.5], ["Co", "8j", 0.0699, 0.2203, 0.5], ["Al", "2a", 0, 0, 0], ["B", "4g", 0.3792, 0.8792, 0]], "relaxed_in": "r²SCAN", "starting_structure": "a calculated one from the Alexandria database"}, "ground_state": {"method": "r²SCAN", "program": "our DFT code", "energy_above_hull_meV_per_atom": 41, "magnetic_order": "ferromagnetic"}, "run_times": {"this_property": ["Our DFT code, r²SCAN single point with Bader charges (20 atoms, 432 k-points, spin-polarised): 1.8 min on 16 vCPUs (Intel Xeon)."]}}